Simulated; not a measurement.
{"formula": "Y2W3Si4", "space_group": "P2_1/c", "property": "orbital make-up of the electronic states", "method": {"name": "r²SCAN, with Löwdin's projections of the states", "program": "our DFT code", "known_error": "In our tests on 61 crystals, our DFT code and VASP agreed within 0.05 eV on a centre and 1 point on a share nine times in ten, but another choice of orbitals often changes a share by 10 to 60% of itself, and typically moves a centre by 0.1 eV, or by 0.3 for an early metal's d and 0.7 for a metal's p."}, "notes": ["Our DFT code projects the states on free atoms' orbitals, made orthogonal by Löwdin's method, and our own script averages over energy, so counts and shares are approximate.", "A shell's centre is the mean energy of the middle 80% of its filled states, over all its element's atoms, and its marks are the means around their 10% and 90% points. Its count includes its share of the bonds, so a formally empty shell has one too.", "Energies are from the Fermi level, and states are counted down to −17 eV. A shell may have gaps between its marks, so its centre is a mean and needn't be a level. Weight in a distant band can pull a mark far out, and the centre too.", "Densities of states are of both spins, and are converged to about 5%, except beside narrow peaks and in dips. Those at the Fermi level are averaged over about 0.1 eV, so beside a steep edge they take in its tail.", "The rest of the states lies in shells that aren't named, such as most elements' outer s, or in no orbital, as between the atoms. Most metals' empty p shells aren't projected on, so their neighbours' counts and shares take in part of that weight.", "The d shell of Y is wide enough to take in part of the neighbours' states, so its weight in the filled states and at the Fermi level can be too high.", "These states are calculated without spin–orbit coupling, which would split W 5d."], "values": {"filled_shells": {"Y 4d": {"electrons_per_atom": 2.4, "centre_eV": -3.15, "lower_mark_eV": -8.2, "upper_mark_eV": -0.9}, "W 5d": {"electrons_per_atom": 5.2, "centre_eV": -2.87, "lower_mark_eV": -6.3, "upper_mark_eV": -0.7}, "Si 3p": {"electrons_per_atom": 2.8, "centre_eV": -3.93, "lower_mark_eV": -7.0, "upper_mark_eV": -1.9}}, "states_at_the_fermi_level_per_eV_per_atom": 0.27, "mean_states_per_eV_per_atom_in_ranges_from_the_fermi_level": {"−1.5 to 0 eV": 0.4, "−0.3 to 0 eV": 0.39, "0 to 0.3 eV": 0.33, "0 to 1.5 eV": 0.5}, "shares_at_the_fermi_level_percent": {"W 5d": 65, "Y 4d": 16, "Si 3p": 11, "the rest": 8}, "states_at_the_fermi_level_per_eV_per_atom_of_its_element": {"Y 4d": 0.2, "W 5d": 0.52, "Si 3p": 0.067}}, "structure": {"cell": {"a": 6.811, "b": 6.901, "c": 6.746, "beta": 108.88}, "sites": [["Y", "4e", 0.3099, 0.17, 0.4382], ["W", "2a", 0, 0, 0], ["W", "4e", 0.2481, 0.6594, 0.2521], ["Si", "4e", 0.0051, 0.6316, 0.8736], ["Si", "4e", 0.4099, 0.5459, 0.6332]], "relaxed_in": "r²SCAN", "starting_structure": "a calculated one from the Alexandria database"}, "ground_state": {"method": "r²SCAN", "program": "our DFT code", "energy_above_hull_meV_per_atom": 0, "magnetic_order": "none"}, "notes_on_the_results": {"notes": ["Within 1.5 eV of the Fermi level the density of states, per eV and atom and averaged over about 0.1 eV, is highest (0.61) at +1.10 eV. Within 1.5 eV of the Fermi level it is lowest (0.19) at −0.65 eV."]}, "run_times": {"this_property": ["Our DFT code, r²SCAN single point with density of states (18 atoms, 180 k-points, 1,100-point k-mesh for the density of states): 57 s on 16 vCPUs (AMD EPYC)."]}}